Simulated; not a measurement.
{"material": "amorphous La₆₆Si₂₅Sr₉ oxynitride with 21% N", "family": "amorphous high-κ oxides", "design": {"base": "La", "second": "Sr", "second_percent": 9, "third": "Si", "third_percent": 25, "fourth": null, "fourth_percent": 0, "nitrogen": 21}, "nominal_atomic_percent": {"La": 27.16, "N": 12.36, "O": 46.49, "Si": 10.29, "Sr": 3.7}, "method": "One cell of this glass, which learned potentials quenched from the melt and DFT then relaxed. One cell's values scatter about the glass's. Springs kept the hot anions from pairing. So fast a quench leaves more disorder than a real glass has, and the composition may really crystallise or unmix. VASP then calculated the cells in r²SCAN+rVV10 at one k-point, without spin. A cell counts as relaxed if no force is over 0.15 eV/Å. A learned potential proposes how the ions follow a strain or a field, and directions in which it slides are pinned. That can leave one cell's modulus a fifth too high. The moduli are Voigt's averages, an upper bound. Neighbours are counted within 1.32 times the cation's usual distance to its three nearest anions, and their means are over the cations. The mean bond length averages each kind of bond's median. The formation energy is from the elements' crystals and molecules, whose runs had their own cutoff and k-meshes, with no correction. The electrons' responses are plain r²SCAN's. The spectrum is of independent electrons on a finer mesh, with the empty bands raised by HSE06's shift. Tauc's line is fitted where α is 30,000 to 200,000 per cm, and no gap is given where it ends well below the cells' lowest transitions. The index is at 633 nm, from ε∞ in a finite field, with that spectrum's dispersion.", "check_against_measurements": {"summary": "Against measurements on dense films and bulk glasses of oxides and oxynitrides, this method's mean error, and its root-mean-square error in a change, were: density 1% low and 5% (45 cases); Young's modulus 18% low and 21% (29 cases); index 1% high and 3% (34 cases); dielectric constant κ 3% low and 37% (76 cases); Tauc gap 13% low and 23% (31 cases, and 1 with no value). Over amorphous materials of all sorts, they were 1% high and 2% for 50 bond lengths, and 1% high and 13% for 53 coordination numbers. No formation energy or thermal conductivity was compared.", "properties": {"density": {"bar": "met", "least_change_taken_as_resolved": "12%"}, "Young's modulus": {"bar": "missed, with an error in a change of 21% (23% among films), against a bar of 11% and 64% for predicting no change", "least_change_taken_as_resolved": "26%"}, "refractive index": {"bar": "missed, with an error in a change of 4.1% among films, against a bar of 3.5% and 19% for predicting no change", "least_change_taken_as_resolved": "7%"}, "dielectric constant κ": {"bar": "missed, with an error in a change of 37% (45% among films), against a bar of 15% and 90% for predicting no change", "least_change_taken_as_resolved": "57%"}, "Tauc gap": {"bar": "missed, with an error in a change of 23%, against a bar of 9% and 39% for predicting no change", "least_change_taken_as_resolved": "26%"}, "mean bond length": {"bar": "missed, with an error in a change of 2.7% among films, against a bar of 2% and 22% for predicting no change", "least_change_taken_as_resolved": "4%"}, "mean coordination number": {"bar": "missed, with an error in a change of 13% (15% among films), against a bar of 10% and 69% for predicting no change", "least_change_taken_as_resolved": "17%"}}}, "known_limit": "In the comparison with measurements, five of nine films with much La or Zr had a calculated κ of 1.6 to 1.8 times the measured one, though two of LaLuO₃ had a third too little. So a rise in κ that comes from adding either may not be real.", "atoms_in_the_cell": {"La": 28, "N": 12, "O": 47, "Si": 10, "Sr": 3}, "density_g_per_cm3": 5.58, "youngs_modulus_gpa": 82.121, "mean_coordination": 5.951, "mean_bond_length_angstrom": 2.363, "formation_energy_ev_per_atom": -3.105, "static_dielectric_constant": 20.244, "refractive_index": 2.081, "tauc_gap_ev": 3.47, "bulk_modulus_gpa": 91.796, "shear_modulus_gpa": 30.395, "electronic_dielectric_constant": 4.16, "hse06_gap_between_levels_at_gamma_ev": 3.397, "failures": [], "structure_from_the_learned_potential": {"cubic_cell_side_angstrom": 11.703, "positions_angstrom": {"La": [[0.707, 9.471, 6.371], [8.31, 7.676, 5.116], [4.509, 4.368, 6.356], [0.536, 7.691, 2.897], [11.115, 0.812, 9.09], [8.5, 9.418, 8.673], [1.032, 3.819, 2.1], [3.628, 7.319, 9.156], [8.648, 11.366, 0.371], [5.974, 4.35, 10.208], [9.767, 2.012, 3.344], [4.969, 9.568, 6.362], [0.578, 0.27, 0.736], [2.744, 11.55, 8.615], [0.139, 4.865, 5.458], [9.287, 3.603, 11.584], [1.652, 3.653, 9.187], [6.763, 0.971, 8.811], [3.633, 1.942, 11.487], [5.181, 10.328, 11.044], [0.328, 8.926, 10.343], [10.593, 6.06, 8.784], [1.69, 1.399, 5.565], [6.478, 4.818, 2.36], [8.963, 11.302, 5.905], [6.261, 9.493, 2.84], [8.353, 3.643, 7.181], [3.679, 0.077, 2.998]], "N": [[1.284, 7.032, 5.172], [8.352, 9.468, 1.479], [8.183, 9.899, 4.197], [5.834, 0.028, 1.319], [5.776, 2.393, 2.983], [3.811, 2.307, 5.011], [2.611, 10.976, 6.397], [2.93, 11.119, 0.564], [4.107, 5.873, 11.428], [10.346, 11.118, 2.669], [2.019, 5.045, 7.135], [4.505, 4.733, 3.872]], "O": [[10.985, 5.597, 3.33], [0.581, 10.49, 8.664], [1.291, 7.598, 7.914], [9.722, 9.113, 6.723], [7.42, 5.033, 0.179], [10.841, 4.022, 9.647], [9.149, 0.058, 8.234], [7.349, 10.766, 10.225], [1.102, 1.801, 7.766], [1.12, 9.154, 0.896], [7.045, 5.556, 6.377], [3.897, 3.286, 9.582], [3.124, 2.619, 2.332], [6.686, 11.123, 7.025], [3.611, 7.267, 6.62], [10.045, 5.294, 6.73], [1.612, 6.528, 10.552], [7.982, 2.864, 9.607], [6.194, 2.834, 7.203], [8.025, 1.725, 1.455], [0.124, 2.948, 4.159], [1.165, 0.398, 3.132], [5.955, 8.099, 4.715], [5.15, 10.876, 4.413], [4.01, 9.516, 8.921], [4.725, 0.532, 9.838], [5.463, 7.179, 1.83], [8.613, 1.984, 5.433], [10.093, 5.766, 0.901], [3.249, 9.284, 2.62], [3.633, 8.466, 0.187], [11.097, 2.382, 1.208], [5.434, 5.906, 8.395], [10.114, 8.354, 3.319], [5.93, 7.858, 10.982], [11.285, 11.682, 5.218], [5.832, 2.675, 0.325], [1.397, 1.39, 10.496], [9.977, 8.032, 9.985], [0.702, 9.703, 4.017], [8.315, 6.388, 2.937], [6.96, 7.985, 7.512], [1.949, 6.091, 1.57], [10.786, 11.001, 10.949], [8.988, 4.017, 2.504], [8.052, 5.853, 8.802], [2.006, 4.102, 11.621]], "Si": [[6.344, 1.632, 1.549], [11.701, 11.107, 3.719], [2.423, 5.701, 0.041], [4.846, 7.257, 0.34], [2.05, 6.702, 6.665], [9.285, 9.703, 2.891], [6.876, 6.385, 7.78], [9.614, 5.528, 2.445], [4.249, 3.081, 3.544], [2.709, 9.533, 1.107]], "Sr": [[8.278, 7.345, 0.161], [3.84, 7.082, 3.868], [6.098, 1.259, 5.265]]}}, "structure_relaxed_by_dft": {"cubic_cell_side_angstrom": 11.679, "positions_angstrom": {"La": [[0.675, 9.467, 6.375], [8.302, 7.636, 5.121], [4.507, 4.377, 6.383], [0.551, 7.661, 2.897], [11.055, 0.914, 9.079], [8.518, 9.397, 8.676], [0.974, 3.804, 2.076], [3.622, 7.3, 9.154], [8.61, 11.37, 0.371], [5.972, 4.333, 10.172], [9.741, 1.971, 3.348], [4.966, 9.565, 6.346], [0.574, 0.247, 0.721], [2.726, 11.559, 8.6], [0.184, 4.821, 5.462], [9.275, 3.59, 11.564], [1.652, 3.666, 9.171], [6.763, 0.968, 8.802], [3.623, 1.948, 11.481], [5.161, 10.296, 11.02], [0.342, 8.938, 10.297], [10.62, 6.042, 8.766], [1.676, 1.381, 5.529], [6.458, 4.801, 2.356], [8.933, 11.269, 5.889], [6.25, 9.468, 2.827], [8.374, 3.643, 7.198], [3.694, 0.088, 2.964]], "N": [[1.286, 7.008, 5.166], [8.308, 9.455, 1.436], [8.187, 9.868, 4.163], [5.823, 0.023, 1.327], [5.73, 2.373, 2.997], [3.787, 2.336, 5.041], [2.594, 10.971, 6.382], [2.926, 11.089, 0.564], [4.113, 5.826, 11.406], [10.337, 11.075, 2.608], [2.037, 5.069, 7.169], [4.522, 4.749, 3.882]], "O": [[10.979, 5.574, 3.35], [0.555, 10.507, 8.634], [1.278, 7.609, 7.913], [9.71, 9.08, 6.699], [7.397, 5.024, 0.181], [10.815, 3.944, 9.559], [9.131, 0.078, 8.199], [7.329, 10.727, 10.195], [1.028, 1.864, 7.691], [1.102, 9.123, 0.887], [7.059, 5.567, 6.361], [3.903, 3.267, 9.544], [3.088, 2.644, 2.358], [6.661, 11.12, 7.0], [3.608, 7.289, 6.617], [10.043, 5.32, 6.695], [1.621, 6.456, 10.499], [8.018, 2.812, 9.635], [6.199, 2.868, 7.247], [7.999, 1.745, 1.461], [0.109, 2.924, 4.126], [1.165, 0.382, 3.104], [5.955, 8.091, 4.715], [5.147, 10.868, 4.398], [3.944, 9.506, 8.956], [4.72, 0.528, 9.83], [5.457, 7.162, 1.825], [8.604, 1.999, 5.446], [10.093, 5.743, 0.916], [3.237, 9.246, 2.615], [3.615, 8.424, 0.185], [11.05, 2.335, 1.149], [5.423, 5.904, 8.379], [10.092, 8.3, 3.218], [5.914, 7.833, 10.943], [11.22, 11.675, 5.168], [5.807, 2.681, 0.337], [1.428, 1.369, 10.431], [9.984, 8.004, 9.962], [0.68, 9.666, 4.023], [8.292, 6.351, 2.963], [6.958, 7.988, 7.517], [1.939, 6.051, 1.562], [10.73, 11.005, 10.91], [8.988, 3.989, 2.522], [8.04, 5.835, 8.804], [2.009, 4.054, 11.596]], "Si": [[6.321, 1.634, 1.565], [11.662, 11.069, 3.685], [2.431, 5.656, 0.039], [4.838, 7.22, 0.331], [2.046, 6.714, 6.664], [9.273, 9.669, 2.839], [6.874, 6.384, 7.775], [9.605, 5.507, 2.464], [4.224, 3.099, 3.566], [2.694, 9.503, 1.101]], "Sr": [[8.28, 7.321, 0.158], [3.846, 7.083, 3.885], [6.066, 1.288, 5.283]]}}, "run_times": ["melt and quench on the learned potential PET-MAD-S 1.6 (with VASP's single points, to correct its pressure), 6 runs (97 to 102 atoms): 8,352 to 12,024 s each on 4 vCPUs (AMD EPYC).", "r²SCAN+rVV10 relaxation in VASP, 6 runs (97 to 102 atoms): 339 to 1,983 s each on 16 vCPUs (AMD EPYC, Intel Xeon).", "r²SCAN response to a field in VASP, 4 runs (97 to 102 atoms): 2,651 to 4,589 s each on 16 vCPUs (AMD EPYC, Intel Xeon).", "r²SCAN+rVV10 force constants in VASP, 4 runs (97 to 102 atoms): 1,047 to 1,506 s each on 16 vCPUs (AMD EPYC, Intel Xeon).", "r²SCAN+rVV10 elastic constants in VASP, 6 runs (97 to 102 atoms): 2,400 to 5,164 s each on 16 vCPUs (AMD EPYC, Intel Xeon).", "HSE06 levels in VASP, 4 runs (97 to 102 atoms): 399 to 513 s each on 16 vCPUs (AMD EPYC, Intel Xeon).", "r²SCAN optical spectrum in VASP, 4 runs (97 to 102 atoms): 1,086 to 2,018 s each on 16 vCPUs (AMD EPYC).", "r²SCAN response to a field in VASP (again, by damped steps, as the Born charges had missed their sum rule) (100 atoms): 3,193 s on 16 vCPUs (Intel Xeon)."]}